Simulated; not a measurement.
{"formula": "CsMgPdF5", "space_group": "Imma", "property": "electric field gradients and quadrupole couplings", "method": {"name": "r²SCAN", "program": "dft", "known_error": "In our tests on 74 crystals, 83 quadrupole couplings of various elements lay typically 10% from the measured ones, and within 25% four times in five, though small ones can be far off."}, "notes": ["The gradients are for atoms at rest. Vzz is the tensor's principal value of largest size. A coupling is the size of eQVzz/h, for the isotope's tabulated quadrupole moment Q (Stone, IAEA, INDC(NDS)-0833, 2021). A site's number counts its element's sites in the structure's order.", "The remaining notes are on the crystal's structure and ground state.", "In our tests on compounds of Rh, Ir, Pd, Pt or Au with oxygen or a halogen, the gap in r²SCAN was typically 30 to 50% narrower than HSE06's, which may itself be too wide."], "structure": {"cell": {"a": 6.528, "b": 7.493, "c": 10.544}, "sites": [["Cs", "4e", 0, 0.25, 0.621], ["Mg", "4a", 0, 0, 0], ["Pd", "4c", 0.25, 0.25, 0.25], ["F", "4e", 0, 0.25, 0.9353], ["F", "16j", 0.2241, 0.0627, 0.1201]], "relaxed_in": "r²SCAN", "starting_structure": "a calculated one, made by putting other elements into a structure from the Materials Project or the Crystallography Open Database and relaxing it with the learned potential PET-OMat"}, "values": {"sites": {"Cs": {"Vzz_1e21_V_per_m2": 8.56, "asymmetry": 0.34, "isotope": "133Cs", "quadrupole_coupling_size_MHz": 0.71, "highest_NQR_line_MHz": 0.15}, "Mg": {"Vzz_1e21_V_per_m2": -0.67, "asymmetry": 0.44, "Vzz_axis": "towards a neighbouring F", "isotope": "25Mg", "quadrupole_coupling_size_MHz": 3.24, "highest_NQR_line_MHz": 0.939}, "Pd": {"Vzz_1e21_V_per_m2": null}, "F1": {"Vzz_1e21_V_per_m2": 4.32, "asymmetry": 0.21}, "F2": {"Vzz_1e21_V_per_m2": 14.1, "asymmetry": 0.19}}}, "ground_state": {"method": "r²SCAN", "program": "dft", "energy_above_hull_meV_per_atom": 7, "magnetic_order": "none"}, "notes_on_the_results": {"notes": ["In 10²¹ V/m², Vzz comes out as −28.6 (asymmetry 0.02) at Pd. That isn't given as a value, since it's what is left of large parts that cancel, on which our codes have disagreed."]}, "run_times": {"this_property": ["r²SCAN single point with electric field gradients (16 atoms, 144 k-points): 19 s on 4 vCPUs (Intel Xeon)."]}}